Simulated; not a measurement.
{"formula": "NaSbS2", "space_group": "C2/c", "property": "point defect", "of": {"defect": "N on S's site"}, "method": {"name": "r²SCAN supercell at one k-point, searched from several starting structures in PBEsol, corrected for its size, and set against HSE06's band edges", "program": "VASP 6.6.1, with our DFT code for the band edges and the permittivity, and pydefect 0.10.1 for the correction", "known_error": "Twenty-four acceptors' levels were 0.26 eV from measured ones on average, and mostly too deep; formation energies were 0.5 eV off for Schottky and Frenkel pairs, nearly all in halides, and a like calculation of neutral oxygen vacancies was 0.8 eV off."}, "notes": ["N₂ is taken as no richer than at 1000 K and 1 bar, and all else is at 0 K.", "Only the nearest neighbours are listed, so longer bonds may be left out.", "The remaining notes are on the crystal's structure and ground state.", "The gap in r²SCAN is typically 20 to 30% too narrow, by our tests."], "caution": "Some of these results are doubtful; see the notes after them.", "structure": {"cell": {"a": 8.285, "b": 8.328, "c": 6.863, "beta": 124.58}, "sites": [["Na", "4e", 0, 0.1343, 0.25], ["Sb", "4e", 0, 0.6015, 0.25], ["S", "8f", 0.2213, 0.4114, 0.2407]], "relaxed_in": "r²SCAN", "starting_structure": "a measured one from the Crystallography Open Database"}, "values": {"host_band_gap_eV": 1.57, "stable_charges": [0, -1], "transition_levels": [{"charges": "0/-1", "above_valence_band_eV": 0.02, "below_conduction_band_eV": 1.56, "kind": "shallow acceptor"}], "formation_energy_with_fermi_level_at_valence_band_top_eV": {"0": 3.08, "-1": 3.1}, "formation_energy_with_fermi_level_in_mid_gap_eV": 2.31, "growth_for_these_energies": {"favours_the_defect": "most", "chemical_potentials_from_elements_at_0_K_eV": {"N": -1.03, "S": -0.78}, "in_equilibrium_with": ["N₂ gas at 1000 K and 1 bar", "elemental Sb", "solid Na₃SbS₃ (structure by analogy)"]}}, "ground_state": {"method": "r²SCAN", "program": "our DFT code", "energy_above_hull_meV_per_atom": 0, "magnetic_order": "none"}, "notes_on_the_results": {"notes": ["Charges from +1 to −1 were calculated, in a supercell of 48 atoms whose images lie 10.8 Å apart. There, at one mean-value k-point, away from Γ, VASP relaxed ten defect structures with PBEsol, and then, with r²SCAN, the best at each charge that the defect held. A relaxation stops, often at its first step in the second functional, once it is predicted to gain under 4 meV more in the first or 8 meV in the second, and that gain is counted. One that runs out of steps may have up to 50 meV left. The size correction (after Kumagai and Oba) uses a static permittivity of 9 to 54 by axis. Of two sites it is on the one that is lowest at a charge of −1, by 0.03 eV in PBEsol. Its other charges were started only there, and on another site its levels may differ.", "Aligned by the mean electrostatic potential, HSE06's valence-band top lies 0.24 eV below r²SCAN's, and its conduction-band bottom 0.16 eV above r²SCAN's, whose gap is 1.18 eV with the supercell's settings. These values leave out spin–orbit coupling, which narrows the ground state's gap by 0.05 eV. Unless it is said below, a deep level stays put while those edges move, so its depth changes by that edge's shift.", "The level (0/−1) is shallow: no deeper state of its hole was found by a search that began in PBEsol, and a hydrogen-like model with a calculated band mass of 0.39 free-electron masses binds it by roughly 0.019 eV.", "At a charge of −1, it has 2 Sb at 2.02 to 2.07 Å and 3 Na at 2.76 to 2.85 Å, where S had 2 Sb at 2.45 to 2.78 Å and 3 Na at 2.92 to 2.97 Å, and lies 0.3 Å off the site.", "With the Fermi level at the valence-band top, the formation energy is 3.40 eV at a charge of +1. By these runs that charge is never stable, and in a larger cell the defect may not keep it.", "The remaining notes are on the crystal's structure and ground state.", "The crystal's relaxation began in space group P-1 with 8 atoms in the primitive cell, and ended within 0.03 Å of the higher symmetry of space group C2/c."]}, "run_times": {"this_property": ["Our DFT code, r²SCAN single point, 2 runs (8 atoms): 5 s (4×4×4 k-mesh) and 21 s (240 k-points) on 4 vCPUs (Intel Xeon 6975P-C).", "Our DFT code, r²SCAN single point with band energies, 2 runs (8 atoms): 7 s (100 k-points, bands at 4 k-points) and 15 s (4×4×4 k-mesh, bands at 198 k-points) on 4 vCPUs (Intel Xeon 6975P-C).", "Our DFT code, HSE06 single point with band energies (8 atoms, 100 k-points, bands at 2 k-points): 1.7 min on 16 vCPUs (AMD EPYC).", "Our DFT code, r²SCAN DFPT Γ-point phonons, permittivity and Born charges with their ground state (8 atoms, 150 k-points, 448-point k-mesh for the density and further k-points of its own for the field's response): 2.0 min on 16 vCPUs (AMD EPYC).", "pydefect, finite-size charge corrections, 9 runs: 2 to 3 s each on 4 vCPUs (AMD EPYC), summing to 24 s.", "Its runs, timed or not, include those on the perfect crystal, and any on an element, but not those behind its hull of competing phases."]}}